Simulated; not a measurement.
{"material": "amorphous W₅₈Ni₂₈Si₁₄", "nominal_atomic_percent": {"Ni": 28.0, "Si": 14.0, "W": 58.0}, "how_its_cells_were_made": "The learned potential PET-MAD-S 1.6 cooled 6 melts of about 100 atoms (starting temperature 2800 to 3100 K) at 31 to 34 K/ps, with its pressure corrected to DFT's, to 45% of their starting temperature, and then to 300 K in a few ps. VASP, in r²SCAN at one k-point, without spin, then relaxed each glass's atoms and volume at 0 K. So fast a quench leaves more disorder than a real glass has, and the composition may really crystallise or unmix.", "cell": "Number 6 of 6. One cell's values scatter about the glass's.", "atoms_in_the_cell": {"Ni": 28, "Si": 14, "W": 58}, "structure": {"method": "A learned potential's quench, relaxed in r²SCAN by VASP.", "cubic_cell_side_angstrom": 11.201, "positions_angstrom": {"Ni": [[5.56, 10.9, 8.51], [10.68, 4.01, 5.4], [5.64, 11.12, 3.17], [7.4, 0.23, 4.73], [3.33, 10.42, 7.61], [4.53, 6.69, 2.91], [10.44, 1.17, 9.57], [10.71, 6.58, 9.51], [8.25, 4.34, 9.33], [1.65, 6.64, 2.75], [6.08, 3.68, 7.81], [6.98, 6.86, 9.28], [8.79, 5.96, 5.72], [1.1, 10.68, 2.92], [1.46, 5.25, 9.15], [6.5, 4.98, 5.7], [1.35, 8.92, 1.19], [2.93, 2.6, 0.39], [2.06, 1.57, 2.38], [4.69, 4.52, 3.83], [10.34, 9.77, 1.29], [3.12, 8.63, 6.01], [6.14, 1.88, 9.47], [7.71, 2.7, 11.14], [10.54, 3.96, 8.26], [6.67, 1.46, 7.19], [8.85, 5.54, 1.74], [8.77, 0.99, 6.73]], "Si": [[1.39, 7.43, 5.14], [1.44, 7.34, 10.42], [0.54, 2.61, 0.77], [2.31, 0.97, 6.39], [9.16, 3.18, 1.57], [2.56, 3.8, 2.65], [4.3, 4.22, 6.33], [5.43, 5.81, 7.87], [8.56, 2.25, 8.8], [8.85, 5.83, 7.93], [8.65, 6.32, 10.76], [8.65, 7.82, 2.09], [6.89, 8.98, 8.79], [5.31, 2.58, 0.18]], "W": [[5.4, 9.02, 4.79], [8.26, 10.42, 2.49], [7.06, 7.44, 6.63], [10.28, 10.49, 7.68], [4.59, 2.13, 2.45], [3.52, 10.58, 1.41], [3.77, 3.88, 9.42], [5.28, 9.15, 10.62], [9.27, 2.02, 4.5], [4.18, 1.92, 7.75], [6.21, 2.52, 4.88], [1.84, 4.9, 4.78], [7.36, 1.71, 2.51], [4.02, 6.63, 9.86], [4.74, 8.34, 7.8], [7.59, 10.01, 6.7], [5.06, 0.1, 5.98], [4.58, 6.61, 5.38], [3.48, 2.46, 4.78], [10.99, 8.73, 3.36], [9.98, 10.78, 4.93], [6.26, 6.77, 0.73], [4.2, 4.83, 1.09], [3.82, 0.68, 10.15], [10.39, 6.31, 3.94], [9.27, 8.25, 8.55], [6.11, 4.72, 10.35], [6.93, 6.45, 3.59], [10.49, 1.06, 2.41], [10.32, 4.34, 10.79], [9.14, 0.6, 0.33], [1.41, 0.2, 8.65], [10.9, 9.57, 10.13], [1.15, 10.07, 5.69], [5.91, 8.89, 2.15], [3.46, 7.65, 0.97], [0.08, 5.97, 6.89], [6.25, 0.15, 0.54], [8.42, 3.55, 6.63], [1.77, 3.6, 7.07], [10.91, 6.86, 1.04], [0.86, 1.96, 4.55], [11.06, 1.78, 6.95], [2.81, 6.19, 7.28], [8.09, 9.03, 11.09], [8.11, 8.64, 4.41], [8.06, 11.07, 9.3], [1.24, 8.4, 7.94], [1.09, 0.22, 0.29], [2.66, 9.49, 10.15], [2.93, 8.72, 3.4], [1.67, 5.06, 0.45], [3.24, 11.14, 4.1], [8.36, 4.3, 3.94], [6.54, 4.18, 1.98], [1.33, 2.71, 9.6], [11.19, 4.21, 2.68], [10.2, 8.27, 6.06]]}}, "density": {"method": "The volume that VASP's r²SCAN gave after the learned potential's quench.", "known_error": "Against 31 measured amorphous metals it was 3% high on average, and its root-mean-square error in a change was 9%.", "g_per_cm3": 15.0}, "resistivity": {"method": "Calculated by the Kubo–Greenwood formula, in r²SCAN without spin, by our plane-wave PAW DFT code, at 500 eV on a shifted 3×3×3 mesh. The formula's delta function is broadened to a half-width of 0.1 eV at 1/e of its height. The conductivity is averaged over the axes. The structure is VASP's relaxed one, with no thermal motion, so the temperature enters only by the Fermi function. Spin–orbit coupling, localisation beyond the cell, and a real sample's impurities, voids and surfaces are left out.", "known_error": "It narrowly missed our bar on 93 measured amorphous metals with under 40% of Mn, Fe and Co. It was about 10% low on average, and the root-mean-square error of the logarithm was 26% (32% among films), against 53% for one constant. By a split made afterwards, the 71 that are based on transition metals give 21% against 28%, with 83% of clearly different pairs in the right order, where our bar is 85%. All ten that measure over 300 µΩ cm came out at 0.4 to 0.7 of that. Only one of the 93 held nitrogen, and none was a boride or phosphide of an early transition metal.", "at_300_k_microohm_cm": 161.0, "at_other_broadenings_microohm_cm": {"0.05 eV": 162.0, "0.2 eV": 163.0, "0.4 eV": 156.0}, "notes_on_the_results": {"cautions": ["Among the checked alloys that were calculated at 100 to 200 µΩ cm, one constant did as well as this method (22%), so a small difference from another such alloy may not be real."]}}, "density_of_states": {"method": "Our sums over the same levels, in r²SCAN without spin, by our plane-wave PAW DFT code, each broadened by exp(−x²/s²) with s = 0.15 eV, and counting both spins.", "known_error": "It wasn't checked against measurements. A measured Sommerfeld coefficient is larger than the bare one, by the electrons' coupling to vibrations and spins.", "at_the_fermi_level_per_ev_and_atom": 0.64}, "run_times": ["r²SCAN ground state and Kubo–Greenwood sums in our DFT code (100 atoms): 258 s on 16 vCPUs (AMD EPYC)."]}